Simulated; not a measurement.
{"material": "amorphous Tm₀.₇Sc₀.₃O₀.₉₁N₀.₃₉ on GaN", "family": "amorphous insulators on GaN and silicon carbide", "design": {"channel": "GaN", "host": "Tm", "guest": "Sc", "share": 0.3, "nitrogen": 0.3}, "what": "one cell of amorphous Tm₀.₇Sc₀.₃O₀.₉₁N₀.₃₉", "formula": "Sc14Tm32N18O42", "method": "Quenched from the melt with the learned potential PET-MAD, which also gave the vibrations, and relaxed with its cell in r²SCAN (our DFT code). The gap with vibrations is from one snapshot, so its difference from the gap at rest is noisy. A gap is at Γ. It passes over one filled level for every 20 anions, and up to as many empty ones that are spread over fewer than ten atoms. The optical permittivity is from r²SCAN in VASP.", "check_against_measurements": {"summary": "Barriers for holes were compared with 18 photoemission values from three groups, mostly of simple oxides on GaN. A change of insulator within one group's values was 0.63 eV off, against 1.03 eV for predicting no change, but among the metal oxides alone it was hardly better than predicting no change. Barriers for electrons failed the same check (1.6 eV off, no better than no change), and oxynitrides, the interface's own dipole and the other properties are unchecked.", "properties": {"barrier for holes": {"bar": "missed, with an error in a change of 0.63 eV, where 0.5 was allowed and predicting no change gives 1.03", "least_change_taken_as_resolved": "0.65 eV"}}, "failed": {"barrier for electrons": "an error in a change of 1.63 eV, against a bar of 0.50 and 1.60 for predicting no change"}}, "known_limit": "Against 12 measured cases on GaN and SiC, ten of this method's conduction edges were within about 0.8 eV, as often high as low. MgO's was about 3 eV too low, and that of an oxide of Al and Ti 1.5 eV too high. So a change in the barrier for electrons between insulators was no better than predicting none. Where our DFT code holds a lanthanide's 4f shell in the core, it uses pslibrary's PAW files with an added f projector. That projector was set by agreement with VASP, so a repeat in VASP isn't wholly independent.", "caveats": ["The learned potential treated Tm as Lu. DFT has Tm with its 4f shell in the core, so the edges leave out any 4f levels.", "By our own rule, a cell is partly crystallised if its cations' strongest Bragg peak is over half a perfect crystal's. Glassy ones have 0.15 to 0.4 of it, and some lie between.", "The hybrid's gaps of these glasses can miss those of real films by about 2 eV either way. Silica's is 9.9 eV against a measured 8.9 (Afanas'ev and Stesmans, 2000), and MgO's barriers on GaN are 2.3 eV for holes and 0.1 for electrons, against a measured 1.2 and 2.8 (Supardan and colleagues, 2019)."], "quench_ps": 14.1, "partly_crystallised": false, "density_g_cm3": 7.824, "optical_permittivity_zz": 4.863, "gap_ev": {"r2scan": 2.954, "hse06": 3.691, "dielectric_dependent_pbe0": 4.081, "dielectric_dependent_pbe0_with_vibrations": 4.073}, "cations": {"Sc": {"anions_around": 5.429, "median_bond_angstrom": 2.131}, "Tm": {"anions_around": 6.031, "median_bond_angstrom": 2.26}}, "largest_force_left_ev_angstrom": 0.019, "structure_from_learned_potential": {"lattice_angstrom": [[11.364, 0.0, 0.0], [0.0, 11.364, 0.0], [0.0, 0.0, 11.364]], "sites_fractional": [["O", 0.7645, 0.8688, 0.4218], ["Tm", 0.7446, 0.4697, 0.3822], ["O", 0.7719, 0.9804, 0.6594], ["Tm", 0.3872, 0.0483, 0.0089], ["O", 0.3902, 0.588, 0.1063], ["O", 0.6465, 0.6292, 0.4487], ["Sc", 0.6428, 0.6994, 0.8645], ["Tm", 0.202, 0.371, 0.3816], ["Tm", 0.2107, 0.5775, 0.1781], ["Sc", 0.6799, 0.0059, 0.4998], ["Sc", 0.0796, 0.7136, 0.7555], ["Sc", 0.3358, 0.3781, 0.731], ["Tm", 0.6405, 0.1449, 0.1007], ["N", 0.3949, 0.5597, 0.7223], ["O", 0.292, 0.9351, 0.3862], ["O", 0.4851, 0.946, 0.7252], ["Tm", 0.8189, 0.5343, 0.7614], ["N", 0.3249, 0.9005, 0.1334], ["O", 0.8466, 0.6413, 0.3383], ["Tm", 0.0002, 0.3749, 0.1717], ["O", 0.0858, 0.9822, 0.2168], ["O", 0.8639, 0.3528, 0.3011], ["Tm", 0.4757, 0.7651, 0.0868], ["Sc", 0.9263, 0.2095, 0.3842], ["O", 0.1802, 0.4618, 0.8141], ["O", 0.7872, 0.0622, 0.9928], ["N", 0.9392, 0.6595, 0.8554], ["Tm", 0.8544, 0.239, 0.8992], ["O", 0.7166, 0.8702, 0.8685], ["Tm", 0.3334, 0.5692, 0.904], ["Tm", 0.1379, 0.2759, 0.9282], ["Tm", 0.7693, 0.7146, 0.5401], ["O", 0.7069, 0.3085, 0.0223], ["Tm", 0.9546, 0.0509, 0.0925], ["O", 0.9144, 0.5215, 0.0749], ["O", 0.8635, 0.0953, 0.2531], ["N", 0.1698, 0.4292, 0.0567], ["O", 0.856, 0.8634, 0.1668], ["Sc", 0.1894, 0.8325, 0.2605], ["Tm", 0.6353, 0.032, 0.7988], ["Tm", 0.1783, 0.2051, 0.5719], ["N", 0.1092, 0.723, 0.129], ["Tm", 0.467, 0.9686, 0.2651], ["Tm", 0.8902, 0.1455, 0.6391], ["O", 0.3589, 0.4066, 0.2819], ["Tm", 0.0475, 0.4328, 0.6536], ["O", 0.2716, 0.686, 0.3299], ["Sc", 0.3662, 0.812, 0.7747], ["N", 0.2506, 0.1749, 0.0572], ["N", 0.7235, 0.2167, 0.752], ["Sc", 0.0379, 0.5132, 0.9289], ["N", 0.68, 0.6554, 0.6946], ["O", 0.8807, 0.5471, 0.5679], ["Tm", 0.7243, 0.5005, 0.0677], ["N", 0.2225, 0.7219, 0.8592], ["O", 0.5094, 0.7424, 0.2731], ["O", 0.5159, 0.3541, 0.6899], ["N", 0.6364, 0.5219, 0.2352], ["N", 0.533, 0.1325, 0.5178], ["N", 0.9497, 0.3942, 0.824], ["Sc", 0.4713, 0.5563, 0.2859], ["N", 0.5712, 0.9501, 0.1061], ["N", 0.4714, 0.1601, 0.2127], ["O", 0.0962, 0.628, 0.5972], ["O", 0.286, 0.1973, 0.4123], ["O", 0.9982, 0.8942, 0.9722], ["Tm", 0.585, 0.3262, 0.8652], ["Tm", 0.8988, 0.9249, 0.8144], ["Tm", 0.1324, 0.9024, 0.5309], ["Tm", 0.4083, 0.9989, 0.562], ["N", 0.6922, 0.7043, 0.0637], ["O", 0.985, 0.2341, 0.0426], ["Sc", 0.6932, 0.7038, 0.266], ["Tm", 0.9186, 0.931, 0.3348], ["O", 0.224, 0.218, 0.7626], ["Sc", 0.6353, 0.2556, 0.5907], ["O", 0.0897, 0.2447, 0.2869], ["Sc", 0.1566, 0.0425, 0.7825], ["O", 0.5237, 0.9035, 0.4468], ["O", 0.2304, 0.0319, 0.6221], ["O", 0.2847, 0.9586, 0.8746], ["Sc", 0.7232, 0.8887, 0.0482], ["Tm", 0.181, 0.8438, 0.9989], ["O", 0.3154, 0.7962, 0.5907], ["Tm", 0.5495, 0.5365, 0.6041], ["O", 0.6717, 0.5062, 0.885], ["N", 0.2362, 0.3992, 0.5708], ["Tm", 0.2177, 0.111, 0.2434], ["O", 0.7744, 0.1624, 0.4874], ["O", 0.4699, 0.7312, 0.8992], ["O", 0.0074, 0.0375, 0.4807], ["O", 0.4048, 0.3796, 0.9192], ["Tm", 0.3489, 0.3351, 0.0947], ["O", 0.0904, 0.4988, 0.3073], ["O", 0.0525, 0.8011, 0.394], ["O", 0.0537, 0.8821, 0.7057], ["Tm", 0.466, 0.2549, 0.3794], ["Tm", 0.2808, 0.5934, 0.5826], ["Sc", 0.4047, 0.7664, 0.4259], ["N", 0.9858, 0.1035, 0.8106], ["N", 0.0049, 0.2788, 0.5477], ["O", 0.4261, 0.5918, 0.4669], ["Tm", 0.0091, 0.6213, 0.4196], ["O", 0.5397, 0.144, 0.9342], ["O", 0.5998, 0.3813, 0.4663], ["Tm", 0.9304, 0.7206, 0.0631]]}, "structure_after_r2scan": {"lattice_angstrom": [[11.249, -0.274, -0.284], [-0.274, 11.607, -0.001], [-0.284, -0.001, 11.326]], "sites_fractional": [["O", 0.7654, 0.8457, 0.4232], ["Tm", 0.7671, 0.4609, 0.3979], ["O", 0.765, 0.9807, 0.6722], ["Tm", 0.3797, 0.0618, 0.0235], ["O", 0.3902, 0.5948, 0.0923], ["O", 0.6434, 0.6128, 0.4508], ["Sc", 0.6339, 0.7005, 0.8643], ["Tm", 0.2295, 0.387, 0.3827], ["Tm", 0.2239, 0.5882, 0.177], ["Sc", 0.6867, 0.9795, 0.5056], ["Sc", 0.0698, 0.7197, 0.7398], ["Sc", 0.3194, 0.3797, 0.7308], ["Tm", 0.6628, 0.1366, 0.1125], ["N", 0.401, 0.5517, 0.726], ["O", 0.2918, 0.9516, 0.3815], ["O", 0.4824, 0.9598, 0.724], ["Tm", 0.8093, 0.5302, 0.7727], ["N", 0.3264, 0.8948, 0.1324], ["O", 0.86, 0.6304, 0.3659], ["Tm", 0.0016, 0.382, 0.1747], ["O", 0.0788, 0.9844, 0.2039], ["O", 0.8635, 0.342, 0.3013], ["Tm", 0.4833, 0.764, 0.0913], ["Sc", 0.936, 0.206, 0.3836], ["O", 0.1758, 0.4684, 0.8097], ["O", 0.7807, 0.0619, 0.9791], ["N", 0.9436, 0.6639, 0.8518], ["Tm", 0.8419, 0.2516, 0.9058], ["O", 0.7147, 0.8637, 0.8742], ["Tm", 0.3345, 0.575, 0.9001], ["Tm", 0.1251, 0.2819, 0.9197], ["Tm", 0.7822, 0.6952, 0.5426], ["O", 0.705, 0.3067, 0.0238], ["Tm", 0.9688, 0.0632, 0.0678], ["O", 0.9112, 0.5228, 0.0718], ["O", 0.8511, 0.0872, 0.2135], ["N", 0.1669, 0.4376, 0.0563], ["O", 0.8452, 0.8257, 0.1921], ["Sc", 0.1838, 0.8462, 0.2502], ["Tm", 0.638, 0.0312, 0.8174], ["Tm", 0.1665, 0.2041, 0.5566], ["N", 0.1087, 0.7206, 0.1249], ["Tm", 0.4719, 0.9705, 0.2697], ["Tm", 0.8726, 0.1466, 0.652], ["O", 0.3847, 0.4098, 0.2797], ["Tm", 0.0284, 0.4303, 0.6459], ["O", 0.2436, 0.7021, 0.3454], ["Sc", 0.3614, 0.8337, 0.7771], ["N", 0.2343, 0.1785, 0.0601], ["N", 0.7137, 0.213, 0.7499], ["Sc", 0.0455, 0.5214, 0.927], ["N", 0.6818, 0.6562, 0.6967], ["O", 0.8536, 0.5123, 0.5871], ["Tm", 0.7188, 0.499, 0.0685], ["N", 0.2192, 0.7224, 0.8435], ["O", 0.5135, 0.728, 0.2813], ["O", 0.4919, 0.3353, 0.6916], ["N", 0.6583, 0.5195, 0.2424], ["N", 0.5572, 0.1247, 0.4952], ["N", 0.9471, 0.3961, 0.8284], ["Sc", 0.5096, 0.5508, 0.3155], ["N", 0.5886, 0.944, 0.1235], ["N", 0.4734, 0.1518, 0.2033], ["O", 0.079, 0.6316, 0.5828], ["O", 0.3055, 0.2131, 0.4196], ["O", 0.9834, 0.8894, 0.9794], ["Tm", 0.5653, 0.318, 0.8745], ["Tm", 0.8942, 0.916, 0.8098], ["Tm", 0.1477, 0.9119, 0.522], ["Tm", 0.4134, 0.0095, 0.5539], ["N", 0.6874, 0.6994, 0.0569], ["O", 0.9805, 0.2456, 0.0429], ["Sc", 0.7164, 0.7079, 0.2729], ["Tm", 0.9093, 0.9475, 0.3314], ["O", 0.2071, 0.2257, 0.7558], ["Sc", 0.6113, 0.2568, 0.603], ["O", 0.099, 0.2613, 0.298], ["Sc", 0.1567, 0.0532, 0.7796], ["O", 0.5197, 0.8958, 0.4536], ["O", 0.2394, 0.0449, 0.6249], ["O", 0.2769, 0.9645, 0.877], ["Sc", 0.733, 0.8861, 0.0569], ["Tm", 0.1757, 0.8393, 0.9889], ["O", 0.3122, 0.8036, 0.5894], ["Tm", 0.5481, 0.5311, 0.6089], ["O", 0.6559, 0.4954, 0.8819], ["N", 0.2184, 0.4068, 0.5704], ["Tm", 0.2059, 0.1145, 0.2691], ["O", 0.8258, 0.0824, 0.4624], ["O", 0.4653, 0.7465, 0.8962], ["O", 0.0708, 0.0657, 0.4351], ["O", 0.3925, 0.3766, 0.9212], ["Tm", 0.3378, 0.3422, 0.0954], ["O", 0.1061, 0.4998, 0.3018], ["O", 0.0461, 0.8256, 0.3847], ["O", 0.0488, 0.8881, 0.6947], ["Tm", 0.4828, 0.2527, 0.3642], ["Tm", 0.2739, 0.6015, 0.5979], ["Sc", 0.4033, 0.7598, 0.4257], ["N", 0.984, 0.1007, 0.8203], ["N", 0.9831, 0.2689, 0.5516], ["O", 0.4131, 0.5921, 0.4757], ["Tm", 0.045, 0.645, 0.3923], ["O", 0.537, 0.1377, 0.9399], ["O", 0.6042, 0.3806, 0.474], ["Tm", 0.9236, 0.7158, 0.0577]]}, "run_times": ["r²SCAN and HSE06 on the channel's crystal in our DFT code (4 atoms): 11 s on 16 vCPUs (Intel Xeon).", "melt, quench and vibrations of the glass with PET-MAD, 6 runs (106 atoms): 670 to 1,798 s each on 4 vCPUs (AMD EPYC, Intel Xeon).", "r²SCAN relaxation of the glass in our DFT code, 6 runs (106 atoms): 240 to 639 s each on 16 vCPUs (Intel Xeon).", "levels of the glass in our DFT code, once with HSE06 and twice with dielectric-dependent PBE0, 6 runs (106 atoms): 385 to 1,136 s each on 16 vCPUs (Intel Xeon).", "melt and quench of the insulator on the channel with PET-MAD, 10 runs (284 atoms): 977 to 1,979 s each on 16 vCPUs (AMD EPYC, Intel Xeon).", "r²SCAN relaxation of the stack in our DFT code, 10 runs (374 atoms): 636 to 2,312 s each on 16 vCPUs (Intel Xeon)."]}